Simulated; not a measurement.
{"formula": "KCu(CO3)2", "space_group": "R-3", "property": "refractive index and optical absorption", "method": {"name": "r²SCAN by independent particles, moved to HSE06's gap, without excitons, local fields, phonons or spin–orbit coupling", "program": "dft", "known_error": "We have no test on magnets, and in our tests on 54 other crystals with direct gaps over 1.2 eV, it missed the refractive index measured below the gap by 3% on average."}, "notes": ["In a magnet one shift for all transitions is crude, and those within an ion's own shell, which colour many such crystals, are missing. Local fields, which are strong in a molecule or a molecular ion, would lower the index most along its bonds, and can halve the birefringence, though they hardly changed a carbonate's.", "The onsets share the error of HSE06's gap. In our tests on nine magnetic oxides of copper, HSE06's gap was always wider than the measured one, by 1.4 eV on average.", "Coordinates of k are in the reciprocal axes of the conventional cell.", "The remaining notes are on the crystal's structure and ground state.", "r²SCAN can choose the wrong magnetic order, or give one to a crystal that really has none."], "caution": "Some of these results are doubtful; see the notes after them.", "structure": {"cell": {"a": 4.733, "c": 18.477}, "sites": [["K", "3a", 0, 0, 0], ["Cu", "3b", 0, 0, 0.5], ["C", "6c", 0, 0, 0.2262], ["O", "18f", 0.0373, 0.2877, 0.2286]], "relaxed_in": "r²SCAN", "starting_structure": "a calculated one from the Alexandria database"}, "values": {"refractive_index_at_long_wavelengths": 2.19, "electronic_permittivity": 4.89, "refractive_index_at_589_nm": 4.06, "refractive_index_at_589_nm_by_polarisation": {"across c": 4.78, "along c": 2.63}, "birefringence_at_long_wavelengths": 0.595, "birefringence_at_589_nm": 2.143, "abbe_number": null, "onset_of_direct_absorption_at_1_per_μm_eV": 2.1, "onset_above_band_gap_eV": 0.05, "onset_of_direct_absorption_at_10_per_μm_eV": 2.12, "direct_absorption_at_589_nm_per_μm": 6.5, "efficiency_of_an_ideal_solar_cell_0.5_μm_thick_by_direct_absorption_percent": 20.1}, "ground_state": {"method": "r²SCAN", "program": "dft", "energy_above_hull_meV_per_atom": 13, "magnetic_order": "ferromagnetic", "kind_of_order_is_decided_in_this_method": false}, "notes_on_the_results": {"notes": ["Every transition is moved up by 0.92 eV, which makes the least direct gap 2.10 eV, as in HSE06. The band gap in HSE06 is 2.06 eV, and without phonons nothing is absorbed between the two.", "The transition across r²SCAN's least direct gap, at the zone-boundary point k = (0, 0.5, 1), is weak: its Kane energy 2|p|²/m is 0.39 eV, as a mean over polarisations (0.58 across c and 0.00 along c). No transition at that point up to 3.0 eV higher has a mean Kane energy of 1 eV. But absorption is strong just above that gap, so the transition across the least direct gap doesn't describe the edge.", "The polarisations' onsets lie close together: their spread, from where one reaches 1 per μm to where all do, is 0.04 eV.", "Up to 9 eV, the mean ε₂, smoothed by 0.1 eV, has 6 peaks, of which the lowest in energy and the most prominent are 11 at 2.3 eV, 10 at 2.6 eV, 2.1 at 4.1 eV and 3.2 at 9.0 eV.", "Light of 589 nm lies above the direct gap, so the index there is the real part of a complex one, which we haven't tested and which can change fast with the wavelength. The mean index rises by 0.0756 from 656 to 486 nm, for an Abbe number of 41.1, which doesn't count, since the crystal absorbs at or near those wavelengths.", "The mean indices, the absorption, its onsets and the efficiency are from n and k averaged over the three principal polarisations, whose permittivities are the eigenvalues of the complex tensor. The electronic permittivity is the mean of those eigenvalues in the static limit, and so needn't be the mean index squared. At 589 nm the three polarisations have indices of 2.63, 4.78 and 4.78, and coefficients 4πk/λ of 0.11, 9.8 and 9.8 per μm. Where the polarisations differ much, a real film or powder can be far from their mean, depending on its grains' size and orientation.", "Sunlight (AM1.5G) offers 13.4 mA/cm² above the band gap of 2.06 eV, of which a film 500 nm thick on a mirror, with no reflection at its front, absorbs 12.4. With only the radiative loss of a perfect absorber with that gap, a film's efficiency would be 20.1%.", "The remaining notes are on the crystal's structure and ground state.", "The magnetic order is undecided, since the lowest states are too close to rank with confidence.", "Without a U, the gap in r²SCAN of a compound with moments on an open d shell can be several times too narrow."]}, "run_times": {"this_property": ["HSE06 single point with band energies (10 atoms, 81 k-points, bands at 5 k-points, spin-polarised): 33 s on 16 vCPUs (Intel Xeon).", "r²SCAN single point with independent-particle optics (10 atoms, 338 k-points, 169-point k-mesh for the optics, 65 bands, k·p interpolation between the k-points, spin-polarised): 67 s on 4 vCPUs (Intel Xeon).", "r²SCAN single point with independent-particle optics (10 atoms, 338 k-points, 1 k-point for the optics, 14 empty bands, spin-polarised): 86 s on 4 vCPUs (Intel Xeon).", "Together these used 19 vCPU-minutes."]}}